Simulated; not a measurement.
{"series": "X–H + H′₂ → X–H′ + HH′ (X is the site's own atom), at the dangling bond that H168 leaves in a stack of Si₃N₄ on the polar faces of Al₀.₂₅Ga₀.₇₅N, and in stacks of the same bonding, by the channel's share of Al", "what_changes": "the channel's share of Al", "about": "These values are gathered from the members' own records, and the series may have further members that aren't given here. A pair of members is compared in the methods that have both. The methods disagree on it if two put it in opposite orders, each by more than any stated margin, and it's otherwise too close to tell if one is within that margin. Signs are counted likewise. A percentage is null where the mean size is within the margin. Agreement between methods doesn't show that they're right.", "quantities": [{"quantity": "the barrier from the start, in eV", "methods_and_checks": ["Plane-wave PAW DFT, with waves that fade out about a cutoff of 510 eV and end at 561, the one k-point (¼, ¼, ¼) and 0.01 eV of Gaussian smearing. A learned potential proposed each route, and r²SCAN and HSE06 each relaxed its ends and its elastic band, unless a member's note says otherwise. The other hybrids are single points on HSE06's path, and the other functionals on r²SCAN's. Each member has its own lowest route, so the partner atoms can differ, as well as what the series changes. A route has a start and an end. Each is this route's own local minimum, with the reactants or the products side by side, and their lowest form can lie well under it. Against 10 measured activation energies of H₂'s reaction with dangling bonds and of the H's loss, with zero-point terms, HSE06 was 0.35 eV off on average (16% of their size). That missed our marks, but beat predicting no change between like cases. The others' mean misses were: HISS 0.36 eV (17%), r²SCAN 0.39 eV (18%). At the Si and Ge of a channel, its barriers counted from H₂ in the gas were on average 0.33 eV too low (21%), and its energies to free an H atom 0.48 eV too high (18%). Some of the measured barriers count from H₂ dissolved in the oxide, which could move that first error by 0.1 eV (6%) either way. Those are all in Si, SiGe, SiC or SiO₂, and no other material's, passivant's or step's energy was checked."], "members": [{"member": "0%: a dangling bond on Si, backed by three N, with GaN", "HSE06": 1.82, "HISS": 2.03, "r²SCAN": 1.76, "r²SCAN+rVV10": 1.74, "RPBE": 1.64}, {"member": "25%: a dangling bond on Si, backed by three N, with Al₀.₂₅Ga₀.₇₅N", "HSE06": 1.79, "HISS": 2.0, "r²SCAN": 1.74, "r²SCAN+rVV10": 1.72, "RPBE": 1.62}], "agreement": {"margin": 0.05, "all methods": {"on_each_member's_sign": {"agree": 2, "disagree": 0}, "on_each_pair's_order": {"agree": 0, "disagree": 0, "too_close_to_tell": 1}}, "HISS against HSE06": {"on_each_member's_sign": {"agree": 2, "disagree": 0}, "on_each_pair's_order": {"agree": 0, "disagree": 0, "too_close_to_tell": 1}, "mean_difference": 0.21, "mean_absolute_difference_as_percent_of_the_mean_size": 11.6, "mean_absolute_difference_in_changes_between_members_as_percent_of_their_mean_size": null}, "r²SCAN against HSE06": {"on_each_member's_sign": {"agree": 2, "disagree": 0}, "on_each_pair's_order": {"agree": 0, "disagree": 0, "too_close_to_tell": 1}, "mean_difference": -0.055, "mean_absolute_difference_as_percent_of_the_mean_size": 3.0, "mean_absolute_difference_in_changes_between_members_as_percent_of_their_mean_size": null}, "r²SCAN+rVV10 against HSE06": {"on_each_member's_sign": {"agree": 2, "disagree": 0}, "on_each_pair's_order": {"agree": 0, "disagree": 0, "too_close_to_tell": 1}, "mean_difference": -0.075, "mean_absolute_difference_as_percent_of_the_mean_size": 4.2, "mean_absolute_difference_in_changes_between_members_as_percent_of_their_mean_size": null}, "RPBE against HSE06": {"on_each_member's_sign": {"agree": 2, "disagree": 0}, "on_each_pair's_order": {"agree": 0, "disagree": 0, "too_close_to_tell": 1}, "mean_difference": -0.175, "mean_absolute_difference_as_percent_of_the_mean_size": 9.7, "mean_absolute_difference_in_changes_between_members_as_percent_of_their_mean_size": null}}}, {"quantity": "the reverse barrier, in eV", "methods_and_checks": ["Plane-wave PAW DFT, with waves that fade out about a cutoff of 510 eV and end at 561, the one k-point (¼, ¼, ¼) and 0.01 eV of Gaussian smearing. A learned potential proposed each route, and r²SCAN and HSE06 each relaxed its ends and its elastic band, unless a member's note says otherwise. The other hybrids are single points on HSE06's path, and the other functionals on r²SCAN's. Each member has its own lowest route, so the partner atoms can differ, as well as what the series changes. A route has a start and an end. Each is this route's own local minimum, with the reactants or the products side by side, and their lowest form can lie well under it. Against 10 measured activation energies of H₂'s reaction with dangling bonds and of the H's loss, with zero-point terms, HSE06 was 0.35 eV off on average (16% of their size). That missed our marks, but beat predicting no change between like cases. The others' mean misses were: HISS 0.36 eV (17%), r²SCAN 0.39 eV (18%). At the Si and Ge of a channel, its barriers counted from H₂ in the gas were on average 0.33 eV too low (21%), and its energies to free an H atom 0.48 eV too high (18%). Some of the measured barriers count from H₂ dissolved in the oxide, which could move that first error by 0.1 eV (6%) either way. Those are all in Si, SiGe, SiC or SiO₂, and no other material's, passivant's or step's energy was checked."], "members": [{"member": "0%: a dangling bond on Si, backed by three N, with GaN", "HSE06": 2.49, "HISS": 2.7, "r²SCAN": 2.47, "r²SCAN+rVV10": 2.47, "RPBE": 2.36}, {"member": "25%: a dangling bond on Si, backed by three N, with Al₀.₂₅Ga₀.₇₅N", "HSE06": 2.46, "HISS": 2.66, "r²SCAN": 2.44, "r²SCAN+rVV10": 2.43, "RPBE": 2.33}], "agreement": {"margin": 0.05, "all methods": {"on_each_member's_sign": {"agree": 2, "disagree": 0}, "on_each_pair's_order": {"agree": 0, "disagree": 0, "too_close_to_tell": 1}}, "HISS against HSE06": {"on_each_member's_sign": {"agree": 2, "disagree": 0}, "on_each_pair's_order": {"agree": 0, "disagree": 0, "too_close_to_tell": 1}, "mean_difference": 0.205, "mean_absolute_difference_as_percent_of_the_mean_size": 8.3, "mean_absolute_difference_in_changes_between_members_as_percent_of_their_mean_size": null}, "r²SCAN against HSE06": {"on_each_member's_sign": {"agree": 2, "disagree": 0}, "on_each_pair's_order": {"agree": 0, "disagree": 0, "too_close_to_tell": 1}, "mean_difference": -0.02, "mean_absolute_difference_as_percent_of_the_mean_size": 0.8, "mean_absolute_difference_in_changes_between_members_as_percent_of_their_mean_size": null}, "r²SCAN+rVV10 against HSE06": {"on_each_member's_sign": {"agree": 2, "disagree": 0}, "on_each_pair's_order": {"agree": 0, "disagree": 0, "too_close_to_tell": 1}, "mean_difference": -0.025, "mean_absolute_difference_as_percent_of_the_mean_size": 1.0, "mean_absolute_difference_in_changes_between_members_as_percent_of_their_mean_size": null}, "RPBE against HSE06": {"on_each_member's_sign": {"agree": 2, "disagree": 0}, "on_each_pair's_order": {"agree": 0, "disagree": 0, "too_close_to_tell": 1}, "mean_difference": -0.13, "mean_absolute_difference_as_percent_of_the_mean_size": 5.3, "mean_absolute_difference_in_changes_between_members_as_percent_of_their_mean_size": null}}}, {"quantity": "the reaction energy, in eV", "methods_and_checks": ["Plane-wave PAW DFT, with waves that fade out about a cutoff of 510 eV and end at 561, the one k-point (¼, ¼, ¼) and 0.01 eV of Gaussian smearing. A learned potential proposed each route, and r²SCAN and HSE06 each relaxed its ends and its elastic band, unless a member's note says otherwise. The other hybrids are single points on HSE06's path, and the other functionals on r²SCAN's. Each member has its own lowest route, so the partner atoms can differ, as well as what the series changes. A route has a start and an end. Each is this route's own local minimum, with the reactants or the products side by side, and their lowest form can lie well under it. Against 10 measured activation energies of H₂'s reaction with dangling bonds and of the H's loss, with zero-point terms, HSE06 was 0.35 eV off on average (16% of their size). That missed our marks, but beat predicting no change between like cases. The others' mean misses were: HISS 0.36 eV (17%), r²SCAN 0.39 eV (18%). At the Si and Ge of a channel, its barriers counted from H₂ in the gas were on average 0.33 eV too low (21%), and its energies to free an H atom 0.48 eV too high (18%). Some of the measured barriers count from H₂ dissolved in the oxide, which could move that first error by 0.1 eV (6%) either way. Those are all in Si, SiGe, SiC or SiO₂, and no other material's, passivant's or step's energy was checked."], "members": [{"member": "0%: a dangling bond on Si, backed by three N, with GaN", "HSE06": -0.68, "HISS": -0.67, "r²SCAN": -0.71, "r²SCAN+rVV10": -0.72, "RPBE": -0.72}, {"member": "25%: a dangling bond on Si, backed by three N, with Al₀.₂₅Ga₀.₇₅N", "HSE06": -0.67, "HISS": -0.67, "r²SCAN": -0.7, "r²SCAN+rVV10": -0.71, "RPBE": -0.71}], "agreement": {"margin": 0.05, "all methods": {"on_each_member's_sign": {"agree": 2, "disagree": 0}, "on_each_pair's_order": {"agree": 0, "disagree": 0, "too_close_to_tell": 1}}, "HISS against HSE06": {"on_each_member's_sign": {"agree": 2, "disagree": 0}, "on_each_pair's_order": {"agree": 0, "disagree": 0, "too_close_to_tell": 1}, "mean_difference": 0.005, "mean_absolute_difference_as_percent_of_the_mean_size": 0.7, "mean_absolute_difference_in_changes_between_members_as_percent_of_their_mean_size": null}, "r²SCAN against HSE06": {"on_each_member's_sign": {"agree": 2, "disagree": 0}, "on_each_pair's_order": {"agree": 0, "disagree": 0, "too_close_to_tell": 1}, "mean_difference": -0.03, "mean_absolute_difference_as_percent_of_the_mean_size": 4.4, "mean_absolute_difference_in_changes_between_members_as_percent_of_their_mean_size": null}, "r²SCAN+rVV10 against HSE06": {"on_each_member's_sign": {"agree": 2, "disagree": 0}, "on_each_pair's_order": {"agree": 0, "disagree": 0, "too_close_to_tell": 1}, "mean_difference": -0.04, "mean_absolute_difference_as_percent_of_the_mean_size": 5.9, "mean_absolute_difference_in_changes_between_members_as_percent_of_their_mean_size": null}, "RPBE against HSE06": {"on_each_member's_sign": {"agree": 2, "disagree": 0}, "on_each_pair's_order": {"agree": 0, "disagree": 0, "too_close_to_tell": 1}, "mean_difference": -0.04, "mean_absolute_difference_as_percent_of_the_mean_size": 5.9, "mean_absolute_difference_in_changes_between_members_as_percent_of_their_mean_size": null}}}, {"quantity": "the top's height over the separated reactants, with the site neutral, any molecule in the gas and any carrier at the band edge of the material that each member names, in eV", "methods_and_checks": ["Plane-wave PAW DFT, with waves that fade out about a cutoff of 510 eV and end at 561, the one k-point (¼, ¼, ¼) and 0.01 eV of Gaussian smearing. A learned potential proposed each route, and r²SCAN and HSE06 each relaxed its ends and its elastic band, unless a member's note says otherwise. The other hybrids are single points on HSE06's path, and the other functionals on r²SCAN's. Each member has its own lowest route, so the partner atoms can differ, as well as what the series changes. A route has a start and an end. Each is this route's own local minimum, with the reactants or the products side by side, and their lowest form can lie well under it. Against 10 measured activation energies of H₂'s reaction with dangling bonds and of the H's loss, with zero-point terms, HSE06 was 0.35 eV off on average (16% of their size). That missed our marks, but beat predicting no change between like cases. The others' mean misses were: HISS 0.36 eV (17%), r²SCAN 0.39 eV (18%). At the Si and Ge of a channel, its barriers counted from H₂ in the gas were on average 0.33 eV too low (21%), and its energies to free an H atom 0.48 eV too high (18%). Some of the measured barriers count from H₂ dissolved in the oxide, which could move that first error by 0.1 eV (6%) either way. Those are all in Si, SiGe, SiC or SiO₂, and no other material's, passivant's or step's energy was checked."], "members": [{"member": "0%: a dangling bond on Si, backed by three N, with GaN", "HSE06": 2.7, "HISS": 2.84, "r²SCAN": 2.6, "r²SCAN+rVV10": 2.47, "RPBE": 2.87}, {"member": "25%: a dangling bond on Si, backed by three N, with Al₀.₂₅Ga₀.₇₅N", "HSE06": 2.67, "HISS": 2.81, "r²SCAN": 2.57, "r²SCAN+rVV10": 2.45, "RPBE": 2.84}], "agreement": {"margin": 0.05, "all methods": {"on_each_member's_sign": {"agree": 2, "disagree": 0}, "on_each_pair's_order": {"agree": 0, "disagree": 0, "too_close_to_tell": 1}}, "HISS against HSE06": {"on_each_member's_sign": {"agree": 2, "disagree": 0}, "on_each_pair's_order": {"agree": 0, "disagree": 0, "too_close_to_tell": 1}, "mean_difference": 0.14, "mean_absolute_difference_as_percent_of_the_mean_size": 5.2, "mean_absolute_difference_in_changes_between_members_as_percent_of_their_mean_size": null}, "r²SCAN against HSE06": {"on_each_member's_sign": {"agree": 2, "disagree": 0}, "on_each_pair's_order": {"agree": 0, "disagree": 0, "too_close_to_tell": 1}, "mean_difference": -0.1, "mean_absolute_difference_as_percent_of_the_mean_size": 3.7, "mean_absolute_difference_in_changes_between_members_as_percent_of_their_mean_size": null}, "r²SCAN+rVV10 against HSE06": {"on_each_member's_sign": {"agree": 2, "disagree": 0}, "on_each_pair's_order": {"agree": 0, "disagree": 0, "too_close_to_tell": 1}, "mean_difference": -0.225, "mean_absolute_difference_as_percent_of_the_mean_size": 8.4, "mean_absolute_difference_in_changes_between_members_as_percent_of_their_mean_size": null}, "RPBE against HSE06": {"on_each_member's_sign": {"agree": 2, "disagree": 0}, "on_each_pair's_order": {"agree": 0, "disagree": 0, "too_close_to_tell": 1}, "mean_difference": 0.17, "mean_absolute_difference_as_percent_of_the_mean_size": 6.3, "mean_absolute_difference_in_changes_between_members_as_percent_of_their_mean_size": null}}}]}